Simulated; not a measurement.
{"formula": "Mg3PtGa", "space_group": "P2_1/c", "property": "electric field gradients and quadrupole couplings", "method": {"name": "r²SCAN", "program": "dft", "known_error": "These runs use's own PAW data, which differ from the ground state's."}, "notes": ["The gradients are for atoms at rest. Vzz is the tensor's principal value of largest size. A coupling is the size of eQVzz/h, for the isotope's tabulated quadrupole moment Q (Stone, IAEA, INDC(NDS)-0833, 2021). A site's number counts its element's sites in the structure's order.", "Spin–orbit coupling is left out, which can move the gradients at and beside Pt. In our tests it moved some heavy elements' by next to nothing, and Bi's in Bi₂Se₃ by over half.", "We haven't compared a gradient at Pt with measurement, so the known error doesn't cover it."], "caution": "Some of these results are doubtful; see the notes after them.", "values": {"sites": {"Mg1": {"Vzz_1e21_V_per_m2": -1.07, "asymmetry": 0.33, "isotope": "25Mg", "quadrupole_coupling_size_MHz": 5.17, "highest_NQR_line_MHz": 1.52}, "Mg2": {"Vzz_1e21_V_per_m2": -1.16, "asymmetry": 0.67, "isotope": "25Mg", "quadrupole_coupling_size_MHz": 5.59, "highest_NQR_line_MHz": 1.56}, "Mg3": {"Vzz_1e21_V_per_m2": 1.53, "asymmetry": 0.05, "isotope": "25Mg", "quadrupole_coupling_size_MHz": 7.35, "highest_NQR_line_MHz": 2.2}, "Pt": {"Vzz_1e21_V_per_m2": -22.2, "asymmetry": 0.23, "Vzz_axis": "towards a neighbouring Ga"}, "Ga": {"Vzz_1e21_V_per_m2": -9.75, "asymmetry": 0.16, "isotope": "69Ga", "quadrupole_coupling_size_MHz": 40.3, "highest_NQR_line_MHz": 20.2}}}, "structure": {"cell": {"a": 6.799, "b": 6.391, "c": 8.912, "beta": 103.46}, "sites": [["Mg", "4e", 0.1272, 0.1438, 0.4246], ["Mg", "4e", 0.217, 0.5406, 0.6305], ["Mg", "4e", 0.3019, 0.0391, 0.7509], ["Pt", "4e", 0.0708, 0.7465, 0.3591], ["Ga", "4e", 0.4501, 0.6986, 0.9681]], "relaxed_in": "r²SCAN", "starting_structure": "a calculated one from the Alexandria database"}, "ground_state": {"method": "r²SCAN", "program": "dft", "energy_above_hull_meV_per_atom": 75, "magnetic_order": "none"}, "notes_on_the_results": {"notes": ["By Löwdin's projections in the DFT code, Pt's d orbitals hold 9.47 electrons, and dxy + dx²−y² − (dxz + dyz)/2 − dz² is +0.09, with z along the axis of Vzz. These counts move charge from anions to cations, so they compare only between sites with like neighbours, and to about 0.03 electron. A positive imbalance makes Vzz more positive, but uneven p orbitals, which aren't counted, often outweigh it.", "The gradient at Pt is what is left of large parts that cancel.", "At Mg1, Mg2, Mg3 and Ga, a coarser mesh of k-points may change the gradient by up to a quarter, or by 0.04 × 10²¹ V/m² where it is small."]}, "run_times": {"this_property": ["r²SCAN single point with electric field gradients (20 atoms, 490 k-points): 51 s on 16 vCPUs (Intel Xeon).", "r²SCAN single point with electric field gradients on a coarser k-mesh as a check (20 atoms, 240 k-points): 52 s on 4 vCPUs (Intel Xeon).", "r²SCAN single point (20 atoms, 240 k-points): 40 s on 16 vCPUs (Intel Xeon).", "Together these used 28 vCPU-minutes."]}}